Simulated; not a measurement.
{"formula": "CsNb4Cl11", "space_group": "Pmma", "property": "orbital make-up of the electronic states", "method": {"name": "r²SCAN, with Löwdin's projections of the states", "program": "our DFT code", "known_error": "In our tests on 61 crystals, our DFT code and VASP agreed within 0.05 eV on a centre and 1 point on a share nine times in ten, but another choice of orbitals often changes a share by 10 to 60% of itself, and typically moves a centre by 0.1 eV, or by 0.3 for an early metal's d and 0.7 for a metal's p."}, "notes": ["Our DFT code projects the states on free atoms' orbitals, made orthogonal by Löwdin's method, and our own script averages over energy, so counts and shares are approximate.", "A shell's centre is the mean energy of the middle 80% of its filled states, over all its element's atoms, and its marks are the means around their 10% and 90% points. Its count includes its share of the bonds, so a formally empty shell has one too.", "Energies are from the valence-band top, and states are counted down to −17 eV. A shell may have gaps between its marks, so its centre is a mean and needn't be a level. Weight in a distant band can pull a mark far out, and the centre too.", "The shares of the highest filled and the lowest empty state are means over any states that are degenerate with them. Those within 0.3 eV can differ, since a flatter band nearby can outweigh that state.", "The rest of the states lies in shells that aren't named, such as most elements' outer s, or in no orbital, as between the atoms. Most metals' empty p shells aren't projected on, so their neighbours' counts and shares take in part of that weight.", "The empty d shell of Cs isn't projected on, so the other atoms' shares take in part of that weight.", "These states are calculated without spin–orbit coupling, which would split Cs 5p."], "caution": "The crystal's structure or ground state is in some doubt; see the notes after the results.", "values": {"filled_shells": {"Cs 5p": {"electrons_per_atom": 6.0, "centre_eV": -8.75, "lower_mark_eV": -8.8, "upper_mark_eV": -8.4}, "Nb 4d": {"electrons_per_atom": 3.8, "centre_eV": -3.01, "lower_mark_eV": -7.7, "upper_mark_eV": -0.2}, "Cl 3p": {"electrons_per_atom": 5.3, "centre_eV": -4.76, "lower_mark_eV": -6.4, "upper_mark_eV": -3.2}}, "shares_within_0.3_eV_of_the_valence_band_top_percent": {"Nb 4d": 81, "Cl 3p": 15, "the rest": 4}, "shares_within_0.3_eV_of_the_conduction_band_bottom_percent": {"Nb 4d": 80, "Cl 3p": 16, "the rest": 4}, "shares_of_the_highest_filled_state_percent": {"Nb 4d": 82, "Cl 3p": 14, "the rest": 4}, "shares_of_the_lowest_empty_state_percent": {"Nb 4d": 84, "Cl 3p": 12, "the rest": 4}}, "structure": {"cell": {"a": 16.232, "b": 6.977, "c": 6.922}, "sites": [["Cs", "2e", 0.25, 0, 0.4806], ["Nb", "4g", 0, 0.2874, 0], ["Nb", "4j", 0.1406, 0.5, 0.8798], ["Cl", "2f", 0.25, 0.5, 0.6001], ["Cl", "4i", 0.0831, 0, 0.133], ["Cl", "4j", 0.0862, 0.5, 0.2084], ["Cl", "4k", 0.25, 0.2678, 0.0124], ["Cl", "8l", 0.0774, 0.2493, 0.6898]], "relaxed_in": "r²SCAN", "starting_structure": "a measured one from the Crystallography Open Database"}, "ground_state": {"method": "r²SCAN", "program": "our DFT code", "energy_above_hull_meV_per_atom": 0, "magnetic_order": "none"}, "notes_on_the_results": {"notes": ["The highest energy at which Cs 5p holds most of the states is −8.65 eV, and the next band begins 1.70 eV above that.", "The remaining notes are on the crystal's structure and ground state.", "Its volume ends 5% larger than in the measured structure from which it began, which is beyond the usual error.", "At its size, the gap in r²SCAN is typically 20 to 40% too narrow, by our tests, and can be under half the real one."]}, "run_times": {"this_property": ["Our DFT code, r²SCAN single point with density of states (32 atoms, 75 k-points, 256-point k-mesh for the density of states): 81 s on 16 vCPUs (AMD EPYC)."]}}